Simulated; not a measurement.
{"formula": "AgGaSe2", "space_group": "I-42d", "property": "spin–orbit splittings at the band edges", "method": {"name": "r²SCAN with spin–orbit coupling", "program": "dft", "known_error": "In our tests on 11 semiconductors with no atom heavier than tellurium, r²SCAN's split-off energies were typically 5% under the measured ones (in Carrier and Wei, arXiv:cond-mat/0403409), while its gaps are usually too narrow, and its spin splittings have had only one test against measurement (Sakano et al., arXiv:1205.3005)."}, "notes": ["The bands, and so the gap, were made self-consistent with spin–orbit coupling, with no atom moved.", "Coordinates of k are in the reciprocal axes of the conventional cell.", "The remaining notes are on the crystal's structure and ground state.", "r²SCAN+rVV10 puts Cu's and Ag's filled d levels too high, so such a compound's gap is typically 0.6 to 1.1 eV too narrow, and can close."], "caution": "Some of these results are doubtful; see the notes after them.", "structure": {"cell": {"a": 5.989, "c": 10.916}, "sites": [["Ag", "4a", 0, 0, 0], ["Ga", "4b", 0, 0, 0.5], ["Se", "8d", 0.2813, 0.25, 0.125]], "relaxed_in": "r²SCAN+rVV10", "starting_structure": "a calculated one from the Open Quantum Materials Database"}, "values": {"r²SCAN_gap_without_the_coupling_eV": 0.88, "r²SCAN_gap_with_the_coupling_eV": 0.84, "valence_top_at": "near k = (0.03, 0, 0)", "conduction_bottom_at": "Γ", "valence_split_off_energy_eV": 0.22, "valence_spin_splitting_meV": 27, "valence_spin_splitting_coefficient_α_eV_Å": 0.4, "conduction_spin_splitting_meV": 0, "conduction_spin_splitting_coefficient_α_eV_Å": 0.09}, "measured": ["The measured band gap is 1.83 eV, at 10 K, by photoluminescence of free excitons, on a polycrystal, taken here to be of the form with space group I-42d (Nagaoka et al., Memoirs of the Faculty of Engineering, University of Miyazaki, 2010).", "A measured gap includes the effects of vibrations and of spin–orbit coupling, which usually narrow it, and an optical one is lower again by the exciton's binding. Where the gap is indirect, a value that isn't said to be direct or indirect may be the lowest direct gap.", "Measured: band gap 1.8 eV (powder, optical band gap).", "Measured: band gap 1.7 eV (optical absorption edge).", "Measured: band gap 1.76 eV (single crystal, 295 K, optical absorption edge)."], "ground_state": {"method": "r²SCAN+rVV10", "program": "dft", "energy_above_hull_meV_per_atom": 0, "magnetic_order": "none"}, "notes_on_the_results": {"notes": ["r²SCAN's gap with the coupling, 0.84 eV, is well under HSE06's with spin–orbit coupling, 1.40, which can make the spin splittings many times too large.", "Without the coupling, the valence edge at Γ has three levels within 277 meV. With it, the second pair of levels there lies 228 meV lower than the first, and the third 408 meV lower. That fits one threefold level which the crystal field has split, with a split-off energy of 224 meV, though the levels' orbitals weren't examined.", "Without the coupling, the conduction edge isn't a threefold level that lies clear of the other bands, so it gets no split-off energy.", "Spins at the valence edge: the band's two branches lie 27 meV apart. The edge lies 0.033 Å⁻¹ from Γ, where time reversal makes them meet, and 6.4 meV higher than the band there. Near Γ they part by 2αk, with a linear coefficient α of 0.40 eV Å across [0 0 1] and next to nothing along it. The spins turn the opposite way to k as k goes round the point, in Dresselhaus's pattern. Their component along any one axis makes up at most 50% of their squared length, with each direction of k weighted by its splitting squared.", "Spins at the conduction edge: the band's two branches lie within 1 meV of each other. Near Γ they part by 2αk, with a linear coefficient α of 0.09 eV Å across [0 0 1] and next to nothing along it. The spins turn the opposite way to k as k goes round the point, in Dresselhaus's pattern. Their component along any one axis makes up at most 50% of their squared length, with each direction of k weighted by its splitting squared.", "The remaining notes are on the crystal's structure and ground state.", "The crystal's relaxation began in space group Cc with 8 atoms in the primitive cell, and ended within 0.03 Å of the higher symmetry of space group I-42d.", "An estimate puts this formula's other structure higher. It rests on a stored DFT result in the DFT code's r²SCAN+rVV10."]}, "run_times": {"this_property": ["r²SCAN single point, 2 runs (8 atoms): 11 s (60 k-points) and 20 s (200 k-points) on 4 vCPUs (AMD EPYC).", "r²SCAN single point with band energies (8 atoms, 120 k-points, bands at 172 k-points): 16 s on 16 vCPUs (AMD EPYC).", "r²SCAN single point with band energies (8 atoms, 120 k-points, bands at 5 k-points): 19 s on 4 vCPUs (Intel Xeon).", "r²SCAN+SOC single point with band energies (8 atoms, 75 k-points, with a search for the band edges): 3.1 min on 16 vCPUs (AMD EPYC).", "Together these used 57 vCPU-minutes."]}}